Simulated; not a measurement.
{"formula": "HfSiO4", "space_group": "I4_1/amd", "property": "point defect", "of": {"defect": "W on Si's site"}, "method": {"name": "DD-RSH-CAM supercell at one k-point, with the atoms relaxed from where r²SCAN left them after a search in PBEsol, and corrected for its size, with r²SCAN's changes of energy in a larger supercell of 252 atoms", "program": "VASP 6.6.1, with our DFT code for the band gap and the permittivities, and pydefect 0.10.1 for the correction", "known_error": "Only four levels of V to Ni in semiconductors were checked, which were 0.5 eV from measured ones on average and up to 1.2; those tests had no larger supercell, no relaxation in the hybrid and no 4d or 5d guest. This method failed a later check on impurities of many sorts, though it would have passed without the cases in Ge. It missed 6 of 24 measured levels, and we allowed at most a fifth. With each missed one put at a band edge, it was off by 19% of the gap on average, and a guess of mid-gap by 28%. That leaves out 82 more, which it hadn't settled or hadn't been run for. Of the 17 in hosts other than Ge it missed 3, and was off by 14%, against that guess's 25%."}, "notes": ["Where W has a partly filled d or f shell, its levels are less sure, since its starting structures and spins come from semilocal functionals, and a hybrid too can misplace such a shell.", "Each charge's spin was chosen at a k-point that splits degenerate levels, and in PBEsol unless another came close there, so a higher one may be the true one. Only the nearest neighbours are listed, so longer bonds may be left out.", "Spin–orbit coupling is left out, though it is strong in the 5d shell of W, so any level or spin that involves that shell is less sure.", "The remaining notes are on the crystal's structure and ground state.", "The gap in r²SCAN is typically 20 to 30% too narrow, by our tests."], "caution": "Some of these results are doubtful; see the notes after them.", "structure": {"origin_choice": 2, "cell": {"a": 6.582, "c": 5.971}, "sites": [["Hf", "4a", 0, 0.75, 0.125], ["Si", "4b", 0, 0.25, 0.375], ["O", "16h", 0, 0.0654, 0.1949]], "relaxed_in": "r²SCAN", "starting_structure": "a measured one from the Crystallography Open Database"}, "values": {"host_band_gap_eV": 8.92, "stable_charges": null, "transition_levels": [{"charges": "+2/+1", "above_valence_band_eV": 4.06, "below_conduction_band_eV": 4.85}, {"charges": "+1/0", "above_valence_band_eV": 5.67, "below_conduction_band_eV": 3.25}, {"charges": "0/-1", "above_valence_band_eV": 6.0, "below_conduction_band_eV": 2.92}, {"charges": "-1/-3", "above_valence_band_eV": null, "below_conduction_band_eV": null}, {"charges": "-3/-4", "above_valence_band_eV": 7.29, "below_conduction_band_eV": 1.63}], "capture_of_a_carrier": {"charge_before": 2, "captures": "electron", "zero_phonon_line_eV": 4.85, "relaxation_energy_eV": 1.41, "mean_phonon_energy_meV": 98, "huang_rhys_factor": 14.3, "classical_barrier_to_nonradiative_capture_eV": 2.11, "emission_peak_if_radiative_eV": 3.44, "emission_width_at_300_K_eV": 0.9}}, "ground_state": {"method": "r²SCAN", "program": "our DFT code", "energy_above_hull_meV_per_atom": 0, "magnetic_order": "none"}, "notes_on_the_results": {"notes": ["Charges from +2 to −4 were calculated, in a supercell of 96 atoms whose images lie 11.1 Å apart. There, at one mean-value k-point, away from Γ, VASP relaxed 31 defect structures with PBEsol, and then, with r²SCAN, the best at each charge that the defect held. A relaxation stops, often at its first step in the second functional, once it is predicted to gain under 4 meV more in the first or 8 meV in the second, and that gain is counted. One that runs out of steps may have up to 50 meV left. The size correction (after Kumagai and Oba) uses a static permittivity of 11.6.", "VASP then relaxed the perfect cell and seven of the defect's structures in DD-RSH-CAM, on the same lattice. The perfect cell's atoms moved by up to 0.01 Å, which gained 0.12 eV, and the defect's structures were given the same moves beforehand. The valence-band top is the perfect cell's highest level, moved by r²SCAN's step from its k-point to the true top. The gap of 8.92 eV is DD-RSH-CAM's by our DFT code on r²SCAN's structure, less the 0.03 eV by which relaxing narrowed it at the cell's k-point. These values leave out spin–orbit coupling, which hardly changes the ground state's gap. DD-RSH-CAM's share of exact exchange falls from 100% at short range to 27% at long range, which is the inverse of the crystal's electronic permittivity, and is half way between at 0.3 Å. Where a band edge is made of d levels whose shell isn't full, DD-RSH-CAM's gap can be far too wide: by 1 to 3 eV in the monoxides from MnO to NiO (Liu et al., 2020, J. Phys.: Condens. Matter 32, 015502). In our tests it is 0.7 eV too wide in TiO₂, whose shell is empty, and in LiCoO₂, whose cobalt has no moment, it is 6.5 eV where HSE06 gives 4.2.", "The study in r²SCAN has these doubts. The closed shell at a charge of −2 came out unstable beside a stable open one, from whose structure it wasn't started. So a lower form or spin of it may have been missed, and its energy and levels aren't settled. The hybrid started only from its structures, so a level beside a charge of −2 isn't settled here either.", "With r²SCAN, VASP also relaxed the states that are stable or nearly so in a larger supercell, of 252 atoms whose images lie 14.5 Å apart, and corrected them likewise. That changed their energies by −0.12 eV at +2, −0.07 eV at +1, −0.02 eV at 0, −0.03 eV at −1, −0.08 eV at −2, +0.04 eV at −3 and +0.14 eV at −4. DD-RSH-CAM wasn't run in that cell, and its energies at those charges are given the same changes. A still larger cell might move a level by up to as much again, either way.", "As the Fermi level rises through the gap, the defect's charge seems to go from +2 to +1, then 0, then −1, then −3, then −4. (+2/+1) lies 4.06 eV above the valence-band top and 4.85 eV below the conduction-band bottom. (+1/0) lies 5.67 eV above the valence-band top and 3.25 eV below the conduction-band bottom. (0/−1) lies 6.00 eV above the valence-band top and 2.92 eV below the conduction-band bottom. (−1/−3) isn't settled, and came out 7.24 eV above the valence-band top and 1.67 eV below the conduction-band bottom. It takes more than one electron at once (negative U), and there the charge −2 lies 0.48 eV higher. (−3/−4) lies 7.29 eV above the valence-band top and 1.63 eV below the conduction-band bottom.", "Counting from the valence-band top, the study from r²SCAN's energies, in HSE06's gap of 7.2 eV, has (+2/+1) at 3.37 eV; (+1/0) at 4.75 eV; (0/−1) at 5.53 eV; (−1/−3) at 5.83 eV; (−3/−4) at 6.16 eV. That puts (+2/+1) 3.87 eV, (+1/0) 2.50 eV, (0/−1) 1.72 eV, (−1/−3) 1.41 eV and (−3/−4) 1.08 eV below HSE06's conduction-band bottom. Not all of that study's levels are settled.", "At a charge of +2, it has 4 O at 1.75 Å, where Si had 4 O at 1.62 Å. At a charge of +1, with one unpaired electron and 85% of the atoms' spin on one W, it has 4 O at 1.80 Å, where Si had 4 O at 1.62 Å. At a charge of 0, it has 4 O at 1.85 Å, where Si had 4 O at 1.62 Å. At a charge of −1, with one unpaired electron and 77% of the atoms' spin on one W, it has 4 O at 1.92 Å, where Si had 4 O at 1.62 Å. At a charge of −3, with one unpaired electron and 77% of the atoms' spin on one W, it has 4 O at 1.84 to 2.12 Å, where Si had 4 O at 1.62 Å, and lies 0.3 Å off the site, and one O atom has moved 1.1 Å off its site.", "The defect's own relaxation in DD-RSH-CAM gained 0.02 eV at +2, 0.02 eV at +1, 0.04 eV at 0, 0.49 eV at −1, 0.08 eV at −2, 0.20 eV at −3 and 0.11 eV at −4.", "At a charge of +2 the defect can capture an electron from the conduction-band bottom, which frees 4.85 eV. The atoms then move, by 2.3 amu^½ Å in mass-weighted distance, and give 1.41 eV to phonons, so the emission peaks at 3.44 eV. Of that relaxation, 0.34 eV is the correction for the cell's size, mostly for the ions' polarisation beyond it. The motion and its forces are only those within the cell. By the forces that set off that motion, the phonons' mean energy is 98 meV, and so the Huang–Rhys factor is 14. That makes the band 0.88 eV wide at half its height in the cold, and 0.90 eV at 300 K. The two states' parabolas cross 2.1 eV up, which is the classical barrier to capture without light. Any error in DD-RSH-CAM's gap passes into these energies. Stiff modes rule the phonons' mean energy, so the Huang–Rhys factor is a lower bound. This isn't the light of a transition within W's own d or f shells, which wasn't calculated. This hybrid's light wasn't checked against measurement.", "This defect has no settled list of stable charges in r²SCAN, HSE06 or DD-RSH-CAM, so the functionals aren't compared on those, or on whether it has donor or acceptor levels. Of the levels that can be compared, (0/−1) differs most: r²SCAN, HSE06 and DD-RSH-CAM put it 76%, 73% and 67% of the way up their gaps, and differ by 9% of the gap. Levels that aren't settled in r²SCAN, HSE06 or DD-RSH-CAM are left out of this comparison, and the functionals may differ more on those. These results aren't independent: each hybrid starts from r²SCAN's structures and spins and tries no other charge, and r²SCAN takes HSE06's band edges."]}, "run_times": {"this_property": ["Our DFT code, r²SCAN DFPT permittivity and Born charges with their ground state (12 atoms, 4×4×4 k-mesh, further k-points of its own for the field's response): 7 s on 4 vCPUs (AMD EPYC 9R45).", "Our DFT code, RPA@r²SCAN dielectric matrix at one q-point with its ground state (12 atoms, 4 k-points, 1,161 empty bands, 150 eV screening cutoff): 13 s on 16 vCPUs (AMD EPYC).", "Our DFT code, DD-RSH-CAM single point (12 atoms, 45 k-points): 21 s on 16 vCPUs (AMD EPYC).", "Our DFT code, DD-RSH-CAM's screened stand-in single point with band energies (12 atoms, 45 k-points, bands at 6 k-points): 49 s on 16 vCPUs (AMD EPYC).", "Our DFT code, r²SCAN single point (12 atoms, 4×4×4 k-mesh): 4 s on 4 vCPUs (AMD EPYC 9R45).", "Our DFT code, HSE06 single point with band energies (12 atoms, 45 k-points, bands at 6 k-points): 41 s on 16 vCPUs (AMD EPYC).", "Our DFT code, r²SCAN single point with band energies (12 atoms, 192 k-points, bands at 4 k-points): 10 s on 4 vCPUs (AMD EPYC).", "Our DFT code, r²SCAN DFPT Γ-point phonons, permittivity and Born charges with their ground state (12 atoms, 4×4×4 k-mesh, further k-points of its own for the field's response): 31 s on 4 vCPUs (AMD EPYC 9R45).", "pydefect, finite-size charge corrections, 47 runs: 2 to 4 s each on 4 vCPUs, summing to 1.8 min.", "Its runs, timed or not, include those on the perfect crystal, and the semilocal search for the defect's structures."]}}